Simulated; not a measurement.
{"property": "how strain changes a hop's barrier", "host": "silicon", "formula": "Si", "defect": "an interstitial Ti", "symbol": "Ti_i", "method": "Plane-wave PAW DFT, in a supercell of 256 sites with one k-point away from Γ, Gaussian smearing of 0.01 eV and no symmetry, at 0 K and without vibrations, dispersion or spin–orbit coupling. The starts are the lowest form and the highest saddle of the lowest path for long-range travel that a search with elastic bands had found in r²SCAN, without strain and with an older build. r²SCAN relaxed the atoms to 0.005 eV/Å without strain, and to 0.01 at each strain of the series. The saddle, to twice those forces, came from a minimum-mode search that tested its curvature and order once but not its ends, and was mostly followed by relaxations across that mode and our own Newton steps along it. HSE06 and PBEsol each moved the atoms again, without strain. Each method has its own lattice and elastic constants, and its cutoff's middle is 450 eV in r²SCAN, 390 eV in HSE06 and 390 eV in PBEsol. Each relaxed cell was searched for lower electronic states, with an open shell's net spin held. A strained one starts from the unstrained structure and magnetic order, so another form may come lower under strain. Dipoles come from the stress less the perfect supercell's, averaged over the defect's own symmetry. Charged formation energies have Kumagai and Oba's correction, with r²SCAN's static permittivity and its slope in the strain. Their dipoles take the band edge's own slope, in place of the program's estimated offset. A barrier is a plain difference of energies.", "known_error": "This kind missed its check against measurements. The main methods missed five measured migration volumes, all small, by 93% of their mean size on average. Only one was in a host with a gap, germanium, where r²SCAN has the right sign but over twice the size. No saddle's anisotropy was checked. A migration volume can depend on the supercell's size, mostly in oxides and Ge. In r²SCAN a larger supercell changed 13 of 77 migration volumes by over 10% and 0.5 Å³, with a median of 19% among those. Ten of them were among the 32 in oxides, and two among the five in Ge.", "definitions": "Strain and stress are positive in tension. The conventional cell's a lies along x and its b in the plane of x and y, and tensors are listed as xx, yy, zz, yz, xz and xy. The elastic dipole is minus the formation energy's slope in the strain, with the atoms' chemical potentials fixed. The relaxation volume is that energy's slope in the pressure, where 1 Å³ is 6.24 meV/GPa. It's the crystal's change of volume at a fixed number of sites. An atom's listed neighbours are only its nearest, and may leave out bonds that are over about a tenth longer. A charged defect's values depend on where its electrons go, and have the Fermi level tied to the valence band's top unless they name the conduction band. Where a strain splits either edge, dipoles and slopes take its mean. The barrier is the saddle's energy over the lowest form's, which needn't lie beside it, and leaves out the defect's formation. The migration dipole is the saddle's less the mean over the lowest form's orientations, and a positive migration volume means that pressure raises the barrier. Under biaxial strain the crystal is a film on the named plane with a free face, and under uniaxial stress a bar along the named direction with free sides, both by linear elasticity. Slopes are for the printed orientation under each equivalent plane or direction. The series takes at each sign the one that lowers the energy most, as if the defect could turn, and does so for the form and the saddle separately, so it gives the easiest copy of this hop, which needn't be enough for long-range travel. The barrier's slopes hold only while a strain splits the lowest form's orientations by less than kT.", "notes": ["This charge needn't be the stable one at a given Fermi level."], "host_crystal": {"space_group": "Fd-3m", "a_b_c_Å": {"r²SCAN": [5.444, 5.444, 5.444], "HSE06": [5.439, 5.439, 5.439], "PBEsol": [5.432, 5.432, 5.432]}, "volume_per_atom_Å3": {"r²SCAN": 20.17, "HSE06": 20.11, "PBEsol": 20.04}, "bulk_modulus_GPa": {"r²SCAN": 97, "HSE06": 98, "PBEsol": 94}, "elastic_constants_in_r²SCAN_GPa": {"C11": 168, "C12": 61, "C44": 81}, "band_gap_eV": {"r²SCAN": 0.77, "HSE06": 1.14, "PBEsol": 0.47}, "gap_under_pressure_meV_per_GPa": {"r²SCAN": -17.7, "HSE06": -17.8, "PBEsol": -18.8}}, "lowest_form": {"charge": 1, "net_spin_μB": 3, "structure_in_r²SCAN": {"point_group_within_0.04_Å": "-43m", "in_words": "One Ti lies between the sites, with 4 Si at 2.47 Å and 6 Si at 2.77 Å. The largest moments, in μB, are 1.40 on Ti, 0.10 on Si, 0.10 on Si and 0.10 on Si.", "nearest_atoms_Å": ["Ti 0.00 0.00 0.00", "Si -1.43 -1.43 1.43", "Si 1.43 1.43 1.43", "Si 1.43 -1.43 -1.43", "Si -1.43 1.43 -1.43", "Si 0.00 0.00 -2.77", "Si 0.00 -2.77 0.00", "Si 2.77 0.00 0.00", "Si -2.77 0.00 0.00", "Si 0.00 2.77 0.00", "Si 0.00 0.00 2.77"]}, "Bader_charges_and_volumes_in_r²SCAN": "Ti +1.11 e and 11.2 Å³", "elastic_dipole_eV": {"r²SCAN": [5.3, 5.3, 5.3, 0.0, 0.0, 0.0], "HSE06": [5.4, 5.4, 5.4, 0.0, 0.0, 0.0], "PBEsol": [3.8, 3.8, 3.8, 0.0, 0.0, 0.0]}, "relaxation_volume_Å3": {"r²SCAN": 8.7, "HSE06": 8.8, "PBEsol": 6.5}, "relaxation_volume_with_the_Fermi_level_at_the_conduction_band_Å3": {"r²SCAN": 5.9, "HSE06": 6.0, "PBEsol": 3.5}}, "saddle": {"charge": 1, "net_spin_μB": 3, "structure_in_r²SCAN": {"point_group_within_0.04_Å": "2/m", "in_words": "One Ti lies between the sites, with 6 Si at 2.42 to 2.47 Å. The largest moments, in μB, are 1.48 on Ti, 0.14 on Si, 0.14 on Si and 0.14 on Si.", "nearest_atoms_Å": ["Ti 0.00 0.00 0.00", "Si 0.72 -2.19 0.72", "Si -0.72 2.19 -0.72", "Si 0.79 0.71 -2.23", "Si 2.23 -0.71 -0.79", "Si -2.23 0.71 0.79", "Si -0.79 -0.71 2.23"]}, "elastic_dipole_eV": {"r²SCAN": [10.8, 10.3, 10.8, -1.5, -3.8, -1.5], "HSE06": [10.9, 10.5, 10.9, -1.6, -3.9, -1.6], "PBEsol": [9.3, 8.7, 9.3, -1.5, -3.4, -1.5]}, "relaxation_volume_Å3": {"r²SCAN": 17.5, "HSE06": 17.6, "PBEsol": 15.6}, "relaxation_volume_with_the_Fermi_level_at_the_conduction_band_Å3": {"r²SCAN": 14.7, "HSE06": 14.8, "PBEsol": 12.6}}, "hop": {"largest_moves_between_its_ends": "Ti by (1.4, 1.4, 1.4) Å", "barrier_eV": {"r²SCAN": 1.94, "HSE06": 1.92, "PBEsol": 2.02}, "migration_dipole_eV": {"r²SCAN": [5.5, 5.0, 5.5, -1.5, -3.8, -1.5], "HSE06": [5.5, 5.1, 5.5, -1.6, -3.9, -1.6], "PBEsol": [5.5, 4.9, 5.5, -1.5, -3.4, -1.5]}, "migration_volume_Å3": {"r²SCAN": 8.8, "HSE06": 8.8, "PBEsol": 9.1}, "slopes_of_the_barrier": {"meV_per_%_of_biaxial_strain": {"(0 0 1), (1 0 0)": {"r²SCAN": -65, "HSE06": -65, "PBEsol": -60}, "(0 1 0)": {"r²SCAN": -73, "HSE06": -73, "PBEsol": -72}}, "meV_per_%_of_strain_under_uniaxial_stress": {"[1 1 0], [0 1 1]": {"r²SCAN": -14, "HSE06": -14, "PBEsol": -12}, "[1 -1 0], [0 1 -1]": {"r²SCAN": -46, "HSE06": -47, "PBEsol": -44}, "[1 0 -1]": {"r²SCAN": -75, "HSE06": -76, "PBEsol": -70}, "[1 0 1]": {"r²SCAN": 6, "HSE06": 8, "PBEsol": 3}}}, "classical_rates_with_an_assumed_prefactor_of_1e13_per_s": {"at_400_°C": {"log10_of_hops_per_s": {"r²SCAN": -1.5, "HSE06": -1.4, "PBEsol": -2.1}, "factor_at_1_GPa_of_pressure": {"r²SCAN": 0.39, "HSE06": 0.39, "PBEsol": 0.38}, "range_of_the_methods_in_decades": 0.8}, "at_1000_°C": {"log10_of_hops_per_s": {"r²SCAN": 5.3, "HSE06": 5.4, "PBEsol": 5.0}, "factor_at_1_GPa_of_pressure": {"r²SCAN": 0.61, "HSE06": 0.61, "PBEsol": 0.6}, "range_of_the_methods_in_decades": 0.4}}}, "agreement_of_the_methods": "Each of the defect's volumes and slopes has 3 methods. Of the 10 that aren't close to zero, they agree on every sign, and their range is a median 9% of the largest size.", "series_in_r²SCAN": {"hydrostatic_pressure": {"volume_change_%": [-1.5, 0.0, 1.5], "pressure_GPa": [1.5, 0.0, -1.4], "lowest_form": {"mean_distance_from_Ti_to_its_4_nearest_Si_Å": [2.461, 2.47, 2.479]}, "saddle": {"mean_distance_from_Ti_to_its_6_nearest_Si_Å": [2.44, 2.45, 2.46]}, "barrier_eV": [2.023, 1.942, 1.863]}, "biaxial_strain_on_(0 0 1)_unless_another_is_named": {"strain_%": [-2.0, -1.0, 0.0, 1.0, 2.0], "stress_GPa": [-3.91, -1.9, 0.0, 1.78, 3.46], "volume_change_per_unit_strain": 1.27, "lowest_form": {"mean_distance_from_Ti_to_its_4_nearest_Si_Å": [2.455, 2.463, 2.47, 2.478, 2.485]}, "saddle": {"plane": ["(0 0 1)", "(0 0 1)", null, "(0 1 0)", "(0 1 0)"], "mean_distance_from_Ti_to_its_6_nearest_Si_Å": [2.434, 2.441, 2.45, 2.458, 2.466]}, "barrier_eV": [2.024, 1.99, 1.942, 1.861, 1.764]}, "uniaxial_stress_along_[1 1 0]_unless_another_is_named": {"strain_%": [-1.0, 0.0, 1.0], "stress_GPa": [-1.76, 0.0, 1.69], "volume_change_per_unit_strain": 0.59, "lowest_form": {"mean_distance_from_Ti_to_its_4_nearest_Si_Å": [2.467, 2.47, 2.474]}, "saddle": {"direction": ["[1 0 1]", null, "[1 0 -1]"], "mean_distance_from_Ti_to_its_6_nearest_Si_Å": [2.449, 2.45, 2.457]}, "barrier_eV": [1.934, 1.942, 1.866]}}, "run_times": ["r²SCAN relaxation and search for lower states of the perfect supercell, in the DFT code (256 atoms): 158 s on 16 vCPUs (AMD EPYC).", "r²SCAN relaxation and search for lower states, in the DFT code (257 atoms): 205 s on 16 vCPUs (AMD EPYC).", "r²SCAN relaxations and searches for lower states under strain of the perfect supercell, in the DFT code, 6 runs (256 atoms): 170 to 340 s each on 16 vCPUs (AMD EPYC).", "r²SCAN relaxations and searches for lower states under strain, in the DFT code (257 atoms): 1,332 s on 16 vCPUs (AMD EPYC).", "r²SCAN saddle search and search for lower states, in the DFT code (257 atoms): 1,462 s on 16 vCPUs (AMD EPYC).", "r²SCAN saddle searches and searches for lower states under strain, in the DFT code (257 atoms): 1,812 s on 16 vCPUs (AMD EPYC).", "HSE06 relaxation and search for lower states of the perfect supercell, in the DFT code (256 atoms): 30 s on one H200.", "HSE06 relaxation and search for lower states, in the DFT code (257 atoms): 41 s on one H200.", "HSE06 saddle search and search for lower states, in the DFT code (257 atoms): 54 s on one H200.", "PBEsol relaxation and search for lower states of the perfect supercell, in the DFT code (256 atoms): 60 s on 16 vCPUs (AMD EPYC).", "PBEsol relaxation and search for lower states, in the DFT code (257 atoms): 119 s on 16 vCPUs (AMD EPYC).", "PBEsol saddle search and search for lower states, in the DFT code (257 atoms): 161 s on 16 vCPUs (AMD EPYC)."]}